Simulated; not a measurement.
{"formula": "K2LaSbTe4", "space_group": "P2/m", "property": "effective masses", "method": {"name": "r²SCAN+rVV10 without spin–orbit coupling or phonons, as the bare bands' conductivity masses, averaged over each edge's carriers at 300 K", "program": "The DFT code and BoltzTraP2 26.3.1", "known_error": "In our tests against HSE06 with spin–orbit coupling, r²SCAN's mean masses were 8% off for the electrons of 12 semiconductors and 13% off for the holes of nine, which were mostly too light."}, "notes": ["A carrier's mass is the harmonic mean over directions.", "The distance to the next band is the least at one k-point, among the states within 0.1 eV of the edge.", "Spin–orbit coupling on its heavy atoms can change the masses markedly.", "Coordinates of k are in the reciprocal axes of the conventional cell.", "The remaining notes are on the crystal's structure and ground state.", "The gap in r²SCAN+rVV10 is typically 20 to 30% too narrow, by our tests.", "With spin–orbit coupling a gap in r²SCAN+rVV10 is usually too narrow, so it needn't be nearer the real one than the gap without."], "structure": {"cell": {"a": 7.971, "b": 4.571, "c": 8.514, "beta": 108.01}, "sites": [["K", "1a", 0, 0, 0], ["K", "1e", 0.5, 0.5, 0], ["La", "1f", 0, 0.5, 0.5], ["Sb", "1g", 0.5, 0, 0.5], ["Te", "2m", 0.2501, 0, 0.7173], ["Te", "2n", 0.2731, 0.5, 0.2882]], "relaxed_in": "r²SCAN+rVV10", "starting_structure": "a calculated one from the Alexandria database"}, "values": {"electron_mass_mₑ": 0.28, "electron_masses_by_direction_mₑ": {"along b": 0.15, "at 6° from a": 0.41, "at 6° from the normal to the ab plane": 0.67}, "electron_density_of_states_mass_mₑ": 0.42, "effective_density_of_conduction_states_at_300_K_per_cm3": 6.8e+18, "conduction_bottom_at": "zone-boundary point k = (0.5, 0, 0)", "distance_to_the_next_conduction_band_eV": 0.77, "hole_mass_mₑ": 0.88, "hole_masses_by_direction_mₑ": {"at 3° from a": 0.4, "along b": 1.4, "at 3° from the normal to the ab plane": 4.3}, "hole_density_of_states_mass_mₑ": 1.5, "effective_density_of_valence_states_at_300_K_per_cm3": 4.5e+19, "valence_top_at": "zone-boundary point k = (0, 0.5, 0)", "distance_to_the_next_valence_band_eV": 0.35}, "ground_state": {"method": "r²SCAN+rVV10", "program": "dft", "energy_above_hull_meV_per_atom": 17, "magnetic_order": "none"}, "run_times": {"this_property": ["r²SCAN+rVV10 single point with band energies (8 atoms, 32 k-points, bands at 52 k-points): 28 s on 4 vCPUs (Intel Xeon).", "r²SCAN+rVV10 single point with band energies, 5 runs (8 atoms, 32 k-points): from 13 s (bands at 262 k-points) to 27 s (bands at 320 k-points) on 16 vCPUs (Intel Xeon), summing to 95 s.", "BoltzTraP2, band interpolation and Boltzmann transport (8 atoms, 4 bands, 808 irreducible k-points): 23 s on 4 vCPUs (Intel Xeon).", "Together these used 29 vCPU-minutes."]}}